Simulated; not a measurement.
{"formula": "Ba2MgIn3", "space_group": "Cm", "property": "relaxed structure and formation energy", "method": {"name": "r²SCAN", "program": "dft", "known_error": "On alloys and other crystals with few anions or none in our tests, it missed measured formation enthalpies by 0.05 eV per atom and volumes by 1.5% on average. Its competing phases and elements may have used one too. Put on one zero, their energies agreed within 0.13 meV per atom in nine of ten, but about one magnetic run in fifty ended in another state."}, "notes": ["A learned potential took the relaxation's first steps, and DFT finished it. No distortion of lower symmetry was looked for, except any that an order of spins or orbitals brings, so the crystal may be unstable against one.", "The hull is built from a list of measured and predicted phases of these elements, in the same method. Most of those were relaxed by a learned potential and then loosely by DFT, which in a few left the potential's cell as it was.", "The states at the Fermi level are averaged over about 0.1 eV.", "A label such as Ba1 counts that element's sites, in the structure's order.", "The formation energy is relative to bcc Ba, hcp Mg and tetragonal In.", "Our list of phases has no other structure of this formula, so none was compared."], "structure": {"cell": {"a": 12.278, "b": 5.233, "c": 8.648, "beta": 134.42}, "sites": [["Ba", "2a", 0, 0, 0], ["Ba", "2a", 0.0985, 0, 0.6012], ["Mg", "2a", 0.3827, 0, 0.2087], ["In", "2a", 0.3909, 0, 0.579], ["In", "2a", 0.7094, 0, 0.3938], ["In", "2a", 0.7124, 0, 0.0242]], "relaxed_in": "r²SCAN", "before_relaxation": {"source": "a calculated one from the Alexandria database", "space_group": "Cm", "cell": {"a": 12.344, "b": 5.273, "c": 8.643, "beta": 134.32}, "sites": [["Ba", "2a", 0, 0, 0], ["Ba", "2a", 0.0967, 0, 0.5989], ["Mg", "2a", 0.3814, 0, 0.2047], ["In", "2a", 0.3888, 0, 0.5766], ["In", "2a", 0.7075, 0, 0.3946], ["In", "2a", 0.7129, 0, 0.0236]]}}, "values": {"formation_energy_eV_per_atom": -0.543, "energy_above_hull_meV_per_atom": 5, "cohesive_energy_eV_per_atom": 2.71, "band_gap_eV": 0.0, "states_at_fermi_level_per_eV_per_atom": 0.46, "unenhanced_sommerfeld_coefficient_mJ_per_K2_per_mol_of_atoms": 1.09, "density_g_per_cm3": 5.38, "volume_Å3_per_atom": 33.07, "magnetic_order": "none", "dimensions_of_bonding": 3, "is_polar": true, "nearest_neighbours_Å": {"In–In": 3.02, "Mg–In": 3.02, "Ba–In": 3.56}, "neighbours": {"Ba1": "9 In at 3.58 to 3.88 Å, 3 Mg (1 at 3.67 and 2 at 3.98 Å) and 4 Ba (1 at 4.38, 2 at 4.39 and 1 at 4.44 Å)", "Ba2": "9 In at 3.56 to 3.92 Å, 3 Mg (2 at 3.58 and 1 at 3.76 Å) and 4 Ba (1 at 4.38, 2 at 4.39 and 1 at 4.44 Å)", "Mg": "4 In (2 at 3.02, 1 at 3.11 and 1 at 3.13 Å) and 6 Ba at 3.58 to 3.98 Å", "In1": "3 In (1 at 3.02 and 2 at 3.06 Å), 1 Mg at 3.13 Å and 6 Ba at 3.56 to 3.88 Å", "In2": "3 In (2 at 3.06 and 1 at 3.22 Å), 1 Mg at 3.11 Å and 6 Ba (2 at 3.58, 2 at 3.75 and 2 at 3.92 Å)", "In3": "2 Mg at 3.02 Å, 2 In at 3.02 and 3.22 Å and 6 Ba at 3.60 to 3.88 Å"}, "lowest_mixture_of_other_formulas": [{"formula": "BaIn2", "space_group": "Imma", "share_of_atoms": 0.5, "formation_energy_eV_per_atom": -0.655, "structure_is_from": "the Materials Project"}, {"formula": "BaMgIn", "space_group": "P4/nmm", "share_of_atoms": 0.5, "formation_energy_eV_per_atom": -0.439, "structure_is_from": "Alexandria"}], "energy_above_that_mixture_meV_per_atom": 5}, "notes_on_the_results": {"notes": ["The relaxed crystal is itself among the listed phases, one from Alexandria.", "No moments survive from a start with parallel spins."]}, "run_times": {"relaxation_and_ground_state": ["The learned potential PET-MAD, first guess at the structure, which DFT may not use (6 atoms): 13 s on 4 vCPUs (AMD EPYC).", "r²SCAN single point, 4 runs (6 atoms): from 14 s (160 k-points, light settings) to 27 s (500 k-points) on 4 vCPUs (AMD EPYC), summing to 82 s.", "r²SCAN relaxation (6 atoms, 180 k-points, 5 steps): 14 s on 16 vCPUs (AMD EPYC).", "r²SCAN single point with band energies (6 atoms, 256 k-points, bands at 339 k-points): 18 s on 16 vCPUs (AMD EPYC).", "Together these used 15 vCPU-minutes."]}}